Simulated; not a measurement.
{"formula": "Ba4RhAsBr2", "space_group": "P2/m", "property": "refractive index and optical absorption", "method": {"name": "r²SCAN+rVV10 by independent particles, moved to HSE06's gap, without excitons, local fields, phonons or spin–orbit coupling", "program": "dft", "known_error": "In our tests on 54 crystals with direct gaps over 1.2 eV, it missed the refractive index measured below the gap by 3% on average, while Abbe numbers were about a quarter too high, and absorption near the edge was often only half the measured."}, "notes": ["The onsets share the error of HSE06's gap. In our tests on 13 compounds of Ru, Rh or Os without moments, to which it gave under 2.3 eV, HSE06's gap was always wider than the measured one, by 0.35 eV on average.", "Coordinates of k are in the reciprocal axes of the conventional cell."], "caution": "The crystal's structure or ground state is in some doubt; see the notes after the results.", "values": {"refractive_index_at_long_wavelengths": 2.73, "electronic_permittivity": 7.46, "refractive_index_at_589_nm": 3.59, "refractive_index_at_589_nm_by_polarisation": {"along b": 3.41, "at 30° from c": 3.39, "at 11° from a": 3.97}, "birefringence_at_long_wavelengths": 0.169, "birefringence_at_589_nm": 0.581, "abbe_number": null, "onset_of_direct_absorption_at_1_per_μm_eV": 1.58, "onset_above_band_gap_eV": 0.37, "onset_of_direct_absorption_at_10_per_μm_eV": 1.94, "direct_absorption_at_589_nm_per_μm": 17, "efficiency_of_an_ideal_solar_cell_0.5_μm_thick_by_direct_absorption_percent": 22.0}, "structure": {"cell": {"a": 7.987, "b": 4.627, "c": 8.273, "beta": 108.9}, "sites": [["Ba", "2m", 0.2481, 0, 0.7871], ["Ba", "2n", 0.2322, 0.5, 0.2126], ["Rh", "1a", 0, 0, 0], ["As", "1e", 0.5, 0.5, 0], ["Br", "1f", 0, 0.5, 0.5], ["Br", "1g", 0.5, 0, 0.5]], "relaxed_in": "r²SCAN+rVV10", "starting_structure": "a calculated one from the Alexandria database"}, "ground_state": {"method": "r²SCAN+rVV10", "program": "dft", "energy_above_hull_meV_per_atom": 1, "magnetic_order": "none"}, "notes_on_the_results": {"notes": ["Every transition is moved up by 0.22 eV, which makes the least direct gap 1.52 eV, as in HSE06. The band gap in HSE06 is 1.21 eV, and without phonons nothing is absorbed between the two.", "The transition across r²SCAN+rVV10's least direct gap, at the zone-boundary point k = (0.5, 0, 0), is weak: its Kane energy 2|p|²/m is 0.70 eV, as a mean over polarisations. The first transition at that point whose mean Kane energy is 1 eV or more lies 1.68 eV higher.", "Some polarisation reaches 1 per μm at 1.53 eV, and at 1.82 eV all of them do, a spread of 0.29 eV. The first polarisation lies nearly perpendicular to the bc plane and the last at 18° from c, 80° apart.", "Up to 9 eV, the mean ε₂, smoothed by 0.1 eV, has a peak of 11 at 2.7 eV.", "Light of 589 nm lies above the direct gap, so the index there is the real part of a complex one, which we haven't tested and which can change fast with the wavelength. The mean index doesn't rise from 656 nm to 486, where it is 3.60 and 3.18, so it has no Abbe number.", "Sunlight (AM1.5G) offers 39.5 mA/cm² above the band gap of 1.21 eV, of which a film 500 nm thick on a mirror, with no reflection at its front, absorbs 26.4 by direct transitions. With only the radiative loss of a perfect absorber with that gap, a film's efficiency would be 22.0%. With so indirect a gap a real film also absorbs with a phonon's help, as silicon does, and could be far more efficient.", "The remaining notes are on the crystal's structure and ground state.", "In our tests on compounds of Rh, Ir, Pd, Pt or Au with oxygen or a halogen, so narrow a gap in r²SCAN+rVV10 was typically 45 to 65% narrower than HSE06's, which may itself be too wide."]}, "run_times": {"this_property": ["HSE06 single point with band energies (8 atoms, 54 k-points, bands at 10 k-points): 23 s on 16 vCPUs (Intel Xeon).", "r²SCAN+rVV10 single point with independent-particle optics (8 atoms, 54 k-points, 118 bands, k·p interpolation between the k-points): 47 s on 4 vCPUs (Intel Xeon).", "r²SCAN+rVV10 single point with independent-particle optics (8 atoms, 54 k-points, 1 k-point for the optics, 40 empty bands): 58 s on 4 vCPUs (Intel Xeon).", "Together these used 13 vCPU-minutes."]}}